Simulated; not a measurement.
{"formula": "Ag2SeF6", "space_group": "C2/m", "property": "electric field gradients and quadrupole couplings", "method": {"name": "r²SCAN", "program": "dft", "known_error": "In our tests on 74 crystals, 83 quadrupole couplings of various elements lay typically 10% from the measured ones, and within 25% four times in five, though small ones can be far off."}, "notes": ["The gradients are for atoms at rest. Vzz is the tensor's principal value of largest size. A site's number counts its element's sites in the structure's order.", "The remaining notes are on the crystal's structure and ground state.", "r²SCAN puts Cu's and Ag's filled d levels too high, so such a compound's gap is typically 1 to 2 eV too narrow, and can close."], "values": {"sites": {"Ag": {"Vzz_1e21_V_per_m2": 8.79, "asymmetry": 0.02, "Vzz_axis": "at 89° to its shortest bond (to F)"}, "Se": {"Vzz_1e21_V_per_m2": -0.27, "asymmetry": 0.07}, "F1": {"Vzz_1e21_V_per_m2": 13.1, "asymmetry": 0.43}, "F2": {"Vzz_1e21_V_per_m2": 13.7, "asymmetry": 0.29}}}, "structure": {"cell": {"a": 6.747, "b": 7.323, "c": 5.803, "beta": 113.77}, "sites": [["Ag", "4i", 0.3525, 0, 0.6293], ["Se", "2a", 0, 0, 0], ["F", "4i", 0.2938, 0, 0.0199], ["F", "8j", 0.0867, 0.1786, 0.2724]], "relaxed_in": "r²SCAN", "starting_structure": "a calculated one from the Alexandria database"}, "ground_state": {"method": "r²SCAN", "program": "dft", "energy_above_hull_meV_per_atom": 56, "magnetic_order": "none"}, "notes_on_the_results": {"notes": ["By Löwdin's projections, Ag's d orbitals hold 9.93 electrons, and dxy + dx²−y² − (dxz + dyz)/2 − dz² is +0.02, with z along the axis of Vzz. These counts move charge from anions to cations, so they compare only between sites with like neighbours, and to about 0.03 electron. A positive imbalance makes Vzz more positive, but uneven p orbitals, which aren't counted, often outweigh it."]}, "run_times": {"this_property": ["r²SCAN single point with electric field gradients (9 atoms, 324 k-points): 14 s on 4 vCPUs (AMD EPYC).", "r²SCAN single point (9 atoms, 324 k-points): 18 s on 4 vCPUs (AMD EPYC).", "Together these used 2.1 vCPU-minutes."]}}